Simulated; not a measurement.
{"formula": "NaBO2", "space_group": "R-3c", "property": "the formation energy and the cohesive energy", "method": {"name": "the RPA on formation and cohesion, starting from the crystal as relaxed in r²SCAN", "program": "VASP 6.6.1", "as_run": ["VASP calculated the energy by the RPA, with exact exchange, on r²SCAN's orbitals, for the structure that r²SCAN relaxed, and moved no atom."], "by_quantity": ["formation energy, cohesive energy: RPA"], "in_general": "Exact exchange plus correlation in the random-phase approximation (RPA), on r²SCAN's orbitals, for the relaxed crystal, its elements and most free atoms, without vibrations. It takes metals and magnets. In our tests it missed 41 measured formation enthalpies by 0.05 eV per atom on average, and r²SCAN by 0.07. Twelve light insulators' cohesive energies were 0.1 to 0.4 eV per atom below the measurements in Goldzak et al. (2022). VASP gives the exchange and correlation energies. In a second check, our DFT code repeats them for the crystal and most elements, but no free atom. Our own scripts combine and extrapolate runs with several cutoffs, k-meshes, boxes and frozen cores.", "caveats": ["In our tests the RPA bound most nonmagnetic oxides and fluorides too weakly, usually by under 0.1 eV per atom, and at worst by about 0.2.", "The error is judged from the changes with the k-mesh and from tests against a second program. The cohesive energy's error also has an allowance for the free atoms, which is largest, and partly a guess, for an open d shell. Both errors leave out the RPA's own error.", "The RPA's orbitals, r²SCAN's and not PBEsol's, were chosen here partly because they matched measured energies and volumes slightly better, in tests that may have included this crystal.", "In our tests on seven salts of Na, the RPA's formation energies on r²SCAN's orbitals were lower in VASP than in a second program, by 0.02 to 0.04 eV per atom."]}, "notes": ["VASP calculated the energy by the RPA, with exact exchange, on r²SCAN's orbitals, for the structure that r²SCAN relaxed, and moved no atom.", "The error is judged from the changes with the k-mesh and from tests against a second program. The cohesive energy's error also has an allowance for the free atoms, which is largest, and partly a guess, for an open d shell. Both errors leave out the RPA's own error. Between two forms of one formula the elements cancel, which usually leaves an error of 0.01 to 0.025 eV per atom. The calculations went as far as 16 k-points for NaBO₂, with reduced cutoffs on the finest mesh."], "caution": "Some of these results are doubtful; see the notes after them.", "structure": {"cell": {"a": 11.861, "c": 6.346}, "sites": [["Na", "18e", 0.4376, 0, 0.25], ["B", "18e", 0.1213, 0, 0.25], ["O", "18e", 0.2315, 0, 0.25], ["O", "18e", 0.8834, 0, 0.25]], "relaxed_in": "r²SCAN", "starting_structure": "a calculated one from the Materials Project"}, "values": {"formation_energy_by_the_RPA_in_eV_per_atom": -2.5, "cohesive_energy_by_the_RPA_in_eV_per_atom": 5.37}, "notes_on_the_results": {"notes": ["Formation energy by the RPA: −2.50 ± 0.03 eV per atom, from bcc Na (space group Im-3m), α-rhombohedral B (space group R-3m) and O₂ molecules, whose energies were found beforehand. In our tests on seven salts of Na, the RPA's formation energies on these orbitals were 0.02 to 0.04 eV per atom lower in VASP than in our DFT code, or 0.04 to 0.09 eV for each Na atom. Solid Na and B are as r²SCAN+rVV10 relaxed them.", "r²SCAN itself gives a formation energy of −2.435 eV per atom. In our tests the RPA bound most nonmagnetic oxides and fluorides too weakly, usually by under 0.1 eV per atom, and at worst by about 0.2.", "Cohesive energy by the RPA: 5.37 ± 0.05 eV per atom, from free atoms, without zero-point motion. For comparison, it gives 1.00 for bcc Na, 5.59 for α-rhombohedral B and 2.46 for O₂ molecules, in eV per atom.", "r²SCAN itself gives a cohesive energy of 5.67 eV per atom. On the same structure as the RPA, exact exchange alone gives 4.0 eV per atom."], "on_the_method": {"caveats": ["Formation energy by the RPA: −2.50 ± 0.03 eV per atom, from bcc Na (space group Im-3m), α-rhombohedral B (space group R-3m) and O₂ molecules, whose energies were found beforehand. In our tests on seven salts of Na, the RPA's formation energies on these orbitals were 0.02 to 0.04 eV per atom lower in VASP than in our DFT code, or 0.04 to 0.09 eV for each Na atom."], "uncertainty_of_the_calculation": {"formation energy": "0.03 eV per atom", "cohesive energy": "0.05 eV per atom"}}}, "run_times": {"this_calculation": ["Choice of k-meshes: 1 s on 4 vCPUs (AMD EPYC).", "VASP, r²SCAN ground state, 4 runs (24 atoms): from 43 s (2 k-points) to 3.3 min (6×6×6 k-mesh) on 16 vCPUs (AMD EPYC), summing to 6.5 min.", "VASP, RPA@r²SCAN total energy with its ground state (24 atoms, 2 k-points, 540 eV cutoff, all bands, 360 eV response cutoff): 44 min on 32 vCPUs (AMD EPYC).", "VASP, RPA@r²SCAN total energy at reduced cutoffs with its ground state (24 atoms, 2 k-points, 400 eV cutoff, bands to 220 eV, 150 eV response cutoff): 3.2 min on 16 vCPUs (AMD EPYC).", "VASP, RPA@r²SCAN total energy at reduced cutoffs with its ground state, 2 runs (24 atoms, 400 eV cutoff, bands to 220 eV, 150 eV response cutoff): 8.0 min (2×2×2 k-mesh) and 15 min (16 k-points) on 32 vCPUs (AMD EPYC).", "Together these used 38 vCPU-hours."]}}